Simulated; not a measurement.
{"formula": "Zr5Al", "space_group": "Cmmm", "property": "plasma frequency and Fermi velocity", "method": {"name": "r²SCAN", "program": "The DFT code and BoltzTraP2 26.3.1", "known_error": "In our tests on 28 metals, its plasma frequencies missed the measured ones by 13% in the median and were mostly too high, most of all in the magnets Fe and FeSn, at 1.7 and 2.6 times the measured."}, "notes": ["BoltzTraP2 interpolated the bands from 1708 irreducible k-points. The sums over the Fermi surface are at 300 K, without spin–orbit coupling. The plasma frequency is Drude's, unscreened. All electrons are taken to have one mean free path λ, which isn't calculated. Correlations that make electrons heavier are left out."], "structure": {"cell": {"a": 4.429, "b": 13.423, "c": 4.409}, "sites": [["Zr", "2a", 0, 0, 0], ["Zr", "4i", 0, 0.3374, 0], ["Zr", "4j", 0, 0.1615, 0.5], ["Al", "2c", 0.5, 0, 0.5]], "relaxed_in": "r²SCAN", "starting_structure": "a calculated one from the Alexandria database"}, "values": {"plasma_frequency_eV": 3.1, "rms_fermi_velocity_1e5_m_per_s": 2.61, "resistivity_times_mean_free_path_1e-16_ohm_m2": 14.5, "lowest_plasma_frequency_eV": 3.04, "highest_plasma_frequency_eV": 3.13, "resistivity_times_mean_free_path_along_best_axis_1e-16_ohm_m2": 13.2, "resistivity_times_mean_free_path_along_worst_axis_1e-16_ohm_m2": 16.5}, "ground_state": {"method": "r²SCAN", "program": "dft", "energy_above_hull_meV_per_atom": 37, "magnetic_order": "none"}, "notes_on_the_results": {"notes": ["The plasma frequency is 3.13 eV along a, 3.12 along c and 3.04 along b, with a root mean square of 3.10. On their own k-mesh, these sums have 1.18 states per eV and atom at the Fermi level.", "The resistivity times λ is 13.2 × 10⁻¹⁶ Ω m² along c, 14.1 along a and 16.5 along b, with a harmonic mean of 14.5."]}, "run_times": {"this_property": ["r²SCAN single point with band energies (6 atoms, 324 k-points, bands at 116 k-points): 15 s on 4 vCPUs (Intel Xeon).", "r²SCAN single point with band energies, 6 runs (6 atoms, 324 k-points): from 8 s (bands at 264 k-points) to 23 s (bands at 1,708 k-points) on 16 vCPUs (AMD EPYC), summing to 71 s.", "BoltzTraP2, band interpolation and Boltzmann transport, 4 runs (6 atoms, 7 bands): from 3 s (264 irreducible k-points) to 17 s (1,708 irreducible k-points) on 4 vCPUs, summing to 29 s.", "Together these used 22 vCPU-minutes."]}}